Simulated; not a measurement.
{"molecule": "Mn(OH)2", "what": "How dihydroxomanganese ionises, takes up an electron and breaks into ions, in the gas", "formula": "H2MnO2", "ligands": {"OH": "hydroxo"}, "about": "Each species is calculated as one molecule in vacuum, in its lowest form found. Molecules are chosen to fill series, and some have never been made.", "series": ["The ions of M(OH)2, in the gas", "The ions of Mn(OH)X, in the gas", "The ions of MnX2, in the gas", "The ions of MnCp₂₋ₙ(OH)ₙ, in the gas", "The ions of Mn(EtCp)₂₋ₙ(OH)ₙ, in the gas", "Ions by the loss of OH from M(OH)2, in the gas", "Ions by the loss of OH from Mn(OH)X, in the gas", "Ions by the loss of X from Mn(OH)X, in the gas", "Ions by the loss of X from MnX2, in the gas"], "method": {"program": "PySCF 2.15.1, with density fitting. Our own code converges most of its orbitals, by direct minimisation, moves the atoms, and does some of its sums in a faster order.", "structures": "Relaxed in ωB97X-D3(BJ) and def2-TZVP (def2-SVP on C and H past 12 atoms), with core potentials beyond Kr, and with diffuse s and p functions for an anion. Differences of its forces gave the harmonic vibrations. Hirshfeld's charges and spins rest on spherical, spin-restricted Hartree–Fock atoms in their ground configurations, with fractional fillings.", "search": "A neutral's shapes, conformers and spins were searched with the learned potential OrbMol-v2, and then with DFT. Each ion was relaxed in its likely spins, first in def2-SVP, from the neutral's structure, from forms that the potential proposed and, with up to 8 atoms, from stretched and bent ones. It's the lowest form that any start reached, even if its bonds changed. Other isomers weren't searched for, and may lie lower.", "energies": "Differences of single points on those structures, with all electrons and scalar relativity (X2C), in x2c-TZVPPall with diffuse s, p and d functions (on H, x2c-TZVPall with a diffuse s). Each electronic state is the lowest found in ωB97X-D3(BJ), and the other methods start from it. Open shells are unrestricted, and so is a singlet where that was found to lower it. The main method is ωB97M-V, whose VV10 term is added after convergence, and B2GP-PLYP is a double hybrid. Each species has the spin that is lowest in ωB97M-V, unless all three other functionals put another lower. PBE0, and r²SCAN more so, tend to spread a hole or an extra electron too widely, which makes such ions too stable. An anion counts only if it holds its electron, in ωB97M-V and at its own structure, since the energy of one that doesn't depends on the basis.", "CCSD(T)": "On BHandHLYP's determinant of the same state, in x2c-QZVPPall with diffuse s to f functions (on H, x2c-TZVPPall with diffuse s and p). The empty orbitals are cut to the natural ones with fillings over about 10⁻⁴, and MP2 adds the rest. The valence is correlated, with the outer core of groups 1 to 12 and the filled d shell of groups 13 and 14. It isn't extrapolated to a complete basis.", "shared_terms": "Every method's value includes the same spin–orbit shift, from two-component X2C with Boettger's screening, in a split-valence basis, with 30% exact and 70% non-collinear Slater exchange, whose spin part is scaled where a transition metal's spin would otherwise change. In tests that scaling itself lowered a state by up to 0.14 eV (2% of an ionisation energy), and which states had it isn't recorded. The shift can also miss much of a degenerate level's lowering, which matters most in small radicals of heavy metals. Adiabatic values and thresholds are for 0 K, with the same unscaled zero-point energies. Vertical ones have none. An affinity is positive where the anion lies below the neutral.", "neutrals_whose_search_was_refined_in_PBE0-D3(BJ)_in_dft": ["OH"]}, "checks_against_measurements": ["On 24 measured vertical ionisation energies of transition metals' compounds (d⁰ and d¹⁰ halides and oxides, metallocenes and two carbonyls), ωB97M-V is off by a mean of 0.22 eV (2.3%), which passes the limit of 5% that was set beforehand, as do its trends. It had no case like this one, so this counts as unchecked.", "On 23 measured adiabatic ionisation energies of transition metals' compounds (small oxides, carbonyls, Cp compounds and three monofluorides), ωB97M-V is off by a mean of 0.22 eV (2.9%), which passes the limit of 5% that was set beforehand, as do its trends. It had no case like this one, so this counts as unchecked.", "On 36 measured adiabatic electron affinities of transition metals' compounds (mostly oxides and carbonyls, with only two halides), ωB97M-V is off by a mean of 0.20 eV (9.8%), which passes the limit of 12% that was set beforehand, as do its trends. It had no case like this one, so this counts as unchecked.", "On 14 measured vertical detachment energies (two thirds of them of metal halides' closed-shell anions), ωB97M-V is off by a mean of 0.13 eV (2.7%), but that is too few to judge. It gave no value for 1 more. Its mean signed error is -2.0%, and its largest is 0.22 eV. Its differences between related molecules are 17% off, and 5 of the 5 that are clearly not zero have the right sign. The other methods' mean errors are PBE0-D3(BJ) 11.1% on 14, r²SCAN-D4 15.0% on 14, B2GP-PLYP-D3(BJ) 5.4% on 14, CCSD(T) 1.2% on 14.", "On 16 measured thresholds of dissociative ionisation (of halomethanes, three hydrides and three carbonyls), ωB97M-V is off by a mean of 0.25 eV (2.1%), which passes the limit of 3% that was set beforehand, as do its trends. It had no case like this one, so this counts as unchecked.", "Vertical affinities and the other thresholds have no check of their own."], "check_of_the_search": "120 of these molecules, of up to 25 atoms, were drawn at random and calculated again from other starts, with twice the search. Of 63 main-group ones, 59 kept their ionisation energies and adiabatic affinity within 0.05 eV (about 0.5% of an ionisation energy), and in 1 a value changed by over 0.2 eV or only one search found the ion. Of 57 with a transition metal, 54 kept their ionisation energies and adiabatic affinity within 0.05 eV (about 0.5% of an ionisation energy), and in none a value changed by over 0.2 eV or only one search found the ion.", "check_in_a_second_code": "Psi4 1.11 repeated ωB97M-V's single points for 56 small molecules drawn at random, from its own first guess and with no search for the electronic state. Of 99 adiabatic ionisation energies and affinities, 88 agree within 0.02 eV (about 0.2% of an ionisation energy, or 1% of an affinity), and 9 differ by over 0.1 eV. In 8 of those Psi4's total energies are the higher, as they would be if it stopped in a higher state. The median difference is 0.3 meV. ", "doubts": ["Some of these results are doubtful; see the notes after them."], "ionisation": {"vertical_ionisation_energy": {"eV": {"ωB97M-V": 9.95, "PBE0-D3(BJ)": 9.7, "r²SCAN-D4": 9.35, "B2GP-PLYP-D3(BJ)": 10.08, "CCSD(T)": 10.12}, "agreement": "They agree on its sign, and span 0.77 eV (8% of ωB97M-V's).", "of_which_eV": {"spin–orbit": 0.0}}, "adiabatic_ionisation_energy": {"eV": {"ωB97M-V": 9.26, "PBE0-D3(BJ)": 9.16, "r²SCAN-D4": 8.8, "B2GP-PLYP-D3(BJ)": 9.44, "CCSD(T)": 9.41}, "agreement": "They agree on its sign, and span 0.64 eV (7% of ωB97M-V's).", "of_which_eV": {"zero-point": 0.04, "spin–orbit": 0.0}}, "the_ion's_relaxation_from_the_neutral's_structure_in_ωB97M-V_eV": -0.73, "the_orbital_that_is_emptied_in_ωB97M-V": {"percent_on": {"O 2p": 56, "Mn 3d": 30, "Mn 4s": 11}, "rms_radius_Å": 1.7, "without_that_electron_it_is_a": "quintet"}}, "attachment": {"vertical_electron_affinity": {"eV": {"ωB97M-V": 0.72, "PBE0-D3(BJ)": 0.52, "r²SCAN-D4": 0.55, "B2GP-PLYP-D3(BJ)": 0.45, "CCSD(T)": 0.57}, "agreement": "They agree on its sign, and span 0.27 eV (38% of ωB97M-V's).", "of_which_eV": {"spin–orbit": 0.0}}, "adiabatic_electron_affinity": {"eV": {"ωB97M-V": 0.86, "PBE0-D3(BJ)": 0.67, "r²SCAN-D4": 0.7, "B2GP-PLYP-D3(BJ)": 0.6, "CCSD(T)": 0.69}, "agreement": "They agree on its sign, and span 0.26 eV (30% of ωB97M-V's).", "of_which_eV": {"zero-point": 0.01, "spin–orbit": 0.0}}, "anion's_vertical_detachment_energy": {"eV": {"ωB97M-V": 0.99, "PBE0-D3(BJ)": 0.79, "r²SCAN-D4": 0.81, "B2GP-PLYP-D3(BJ)": 0.71, "CCSD(T)": 0.82}, "agreement": "They agree on its sign, and span 0.28 eV (28% of ωB97M-V's).", "of_which_eV": {"spin–orbit": 0.0}}, "the_ion's_relaxation_from_the_neutral's_structure_in_ωB97M-V_eV": -0.13, "the_extra_electron's_orbital_in_the_relaxed_anion_in_ωB97M-V": {"percent_on": {"Mn 4s": 60, "Mn 3d": 23, "beyond the free atoms' filled and partly filled shells": 13}, "rms_radius_Å": 2.4, "without_that_electron_it_is_a": "sextet"}}, "breaking": {"a_threshold_is": "The least energy that an electron has to bring, for two parts at rest in their lowest forms. An ion can appear later than that, since no barrier or rate of breaking is calculated, and attachment happens only at the molecule's resonances, which aren't calculated either. A negative threshold means that the step gives out energy. To break a bond into neutrals or an ion pair, an electron usually has to excite the molecule first, which can take several eV more than the energy given. Only the breaks that are listed were calculated, and another, such as one within a ligand or the loss of H2 or HX, may need less.", "breaks": [{"parts": [{"species": "Mn(OH)", "name": "hydroxomanganese", "spins": {"Mn(OH)": "septet", "Mn(OH)⁺": "sextet", "Mn(OH)⁻": "sextet"}, "in_ωB97M-V_eV": {"adiabatic ionisation energy": 7.36, "adiabatic electron affinity": 1.11}}, {"species": "OH", "name": "hydroxyl radical", "spins": {"OH": "doublet", "OH⁺": "triplet", "OH⁻": "singlet"}, "in_ωB97M-V_eV": {"adiabatic ionisation energy": 12.98, "adiabatic electron affinity": 1.7}}], "thresholds": [{"bond dissociation energy at 0 K": "Mn(OH)2 → Mn(OH) + OH", "eV": {"ωB97M-V": 4.4, "PBE0-D3(BJ)": 4.24, "r²SCAN-D4": 4.27, "B2GP-PLYP-D3(BJ)": 4.36, "CCSD(T)": 4.43}, "agreement": "They agree on its sign, and span 0.19 eV (4% of ωB97M-V's).", "of_which_eV": {"zero-point": -0.12, "spin–orbit": 0.0}}, {"dissociative ionisation": "e⁻ + Mn(OH)2 → Mn(OH)⁺ + OH + 2 e⁻", "eV": {"ωB97M-V": 11.75, "PBE0-D3(BJ)": 11.72, "r²SCAN-D4": 11.83, "B2GP-PLYP-D3(BJ)": 11.81, "CCSD(T)": 11.96}, "agreement": "They agree on its sign, and span 0.24 eV (2% of ωB97M-V's).", "of_which_eV": {"zero-point": -0.12, "spin–orbit": 0.0}, "dissociation_energy_of_Mn(OH)2⁺_into_these_in_ωB97M-V_eV": 2.5}, {"dissociative ionisation": "e⁻ + Mn(OH)2 → Mn(OH) + OH⁺ + 2 e⁻", "eV": {"ωB97M-V": 17.37, "PBE0-D3(BJ)": 17.2, "r²SCAN-D4": 17.26, "B2GP-PLYP-D3(BJ)": 17.29, "CCSD(T)": 17.35}, "agreement": "They agree on its sign, and span 0.17 eV (1% of ωB97M-V's).", "of_which_eV": {"zero-point": -0.16, "spin–orbit": 0.0}, "dissociation_energy_of_Mn(OH)2⁺_into_these_in_ωB97M-V_eV": 8.11}, {"dissociative attachment": "e⁻ + Mn(OH)2 → Mn(OH)⁻ + OH", "eV": {"ωB97M-V": 3.29, "PBE0-D3(BJ)": 3.42, "r²SCAN-D4": 3.53, "B2GP-PLYP-D3(BJ)": 3.41, "CCSD(T)": 3.43}, "agreement": "They agree on its sign, and span 0.24 eV (7% of ωB97M-V's).", "of_which_eV": {"zero-point": -0.13, "spin–orbit": 0.0}, "dissociation_energy_of_Mn(OH)2⁻_into_these_in_ωB97M-V_eV": 4.15}, {"dissociative attachment": "e⁻ + Mn(OH)2 → Mn(OH) + OH⁻", "eV": {"ωB97M-V": 2.69, "PBE0-D3(BJ)": 2.66, "r²SCAN-D4": 2.65, "B2GP-PLYP-D3(BJ)": 2.62, "CCSD(T)": 2.65}, "agreement": "They agree on its sign, and span 0.07 eV (3% of ωB97M-V's).", "of_which_eV": {"zero-point": -0.12, "spin–orbit": 0.0}, "dissociation_energy_of_Mn(OH)2⁻_into_these_in_ωB97M-V_eV": 3.55}, {"ion pair": "e⁻ + Mn(OH)2 → Mn(OH)⁺ + OH⁻ + e⁻", "eV": {"ωB97M-V": 10.05, "PBE0-D3(BJ)": 10.14, "r²SCAN-D4": 10.21, "B2GP-PLYP-D3(BJ)": 10.07, "CCSD(T)": 10.18}, "agreement": "They agree on its sign, and span 0.16 eV (2% of ωB97M-V's).", "of_which_eV": {"zero-point": -0.11, "spin–orbit": 0.0}}]}], "notes": ["In ωB97M-V the lowest dissociative ionisation here is e⁻ + Mn(OH)2 → Mn(OH)⁺ + OH + 2 e⁻, at 11.75 eV. It's the lowest in the other methods too.", "In ωB97M-V the lowest dissociative attachment here is e⁻ + Mn(OH)2 → Mn(OH) + OH⁻, at 2.69 eV. It's the lowest in the other methods too."]}, "structures": [{"species": "Mn(OH)2", "spin": "sextet", "⟨S²⟩_in_ωB97M-V": 8.76, "spins_relaxed": ["doublet", "quartet", "sextet"], "starts_relaxed": {"by the learned potential": 46, "by DFT": 17}, "in_ωB97X-D3(BJ)": {"parts": [{"part": "Mn", "count": 1, "Hirshfeld_charge_e": 0.6, "Hirshfeld_spin": 4.74}, {"part": "OH", "count": 2, "distances_Å": {"Mn–O": 1.83}, "Hirshfeld_charge_e": -0.3, "Hirshfeld_spin": 0.13}], "angles_degrees": {"O–Mn–O": [176]}, "zero_point_energy_eV": 0.657, "harmonic_wavenumbers_cm⁻¹": "113 116 152 445 464 611 738 3975 3976", "atoms_Å": "Mn 0.000 0.000 0.000; O -1.196 -0.985 -0.974; H -1.577 -1.851 -0.845; O 1.110 1.095 0.958; H 2.057 1.221 0.953"}}, {"species": "Mn(OH)2⁺", "spin": "quintet", "⟨S²⟩_in_ωB97M-V": 6.08, "spins_relaxed": ["singlet", "triplet", "quintet", "septet"], "starts_relaxed": {"by the learned potential": 32, "by DFT": 8}, "in_ωB97X-D3(BJ)": {"parts": [{"part": "Mn", "count": 1, "Hirshfeld_charge_e": 1.0, "Hirshfeld_spin": 3.85}, {"part": "OH", "count": 2, "distances_Å": {"Mn–O": 1.703}, "Hirshfeld_charge_e": 0.0, "Hirshfeld_spin": 0.08}], "angles_degrees": {"O–Mn–O": [120]}, "zero_point_energy_eV": 0.693, "harmonic_wavenumbers_cm⁻¹": "156 178 219 599 703 819 851 3821 3839", "atoms_Å": "Mn 0.000 0.000 0.000; O -0.501 -0.841 -1.393; H -0.158 -0.973 -2.287; O 1.462 0.872 -0.018; H 2.154 1.057 -0.667"}}, {"species": "Mn(OH)2⁻", "spin": "quintet", "⟨S²⟩_in_ωB97M-V": 6.34, "spins_relaxed": ["singlet", "triplet", "quintet", "septet"], "starts_relaxed": {"by the learned potential": 48, "by DFT": 11}, "in_ωB97X-D3(BJ)": {"parts": [{"part": "Mn", "count": 1, "Hirshfeld_charge_e": -0.15, "Hirshfeld_spin": 3.93}, {"part": "OH", "count": 2, "distances_Å": {"Mn–O": 1.886}, "Hirshfeld_charge_e": -0.42, "Hirshfeld_spin": 0.03}], "angles_degrees": {"O–Mn–O": [168]}, "zero_point_energy_eV": 0.642, "harmonic_wavenumbers_cm⁻¹": "110 128 144 515 540 561 617 3868 3870", "atoms_Å": "Mn 0.000 0.000 0.000; O -1.175 -1.020 -1.066; H -2.003 -1.225 -0.623; O 1.406 1.022 0.732; H 1.279 1.225 1.663"}}], "notes_on_the_results": {"doubts": ["In the reference determinant of CCSD(T), Mn(OH)2⁻ is a mixture of spins (⟨S²⟩ is 6.59, against 6.00 for a pure quintet), which makes CCSD(T) and B2GP-PLYP-D3(BJ) less sure.", "In the reference determinant of CCSD(T), Mn(OH)2⁺ at the neutral's structure is a mixture of spins (⟨S²⟩ is 6.61, against 6.00 for a pure quintet), which makes CCSD(T) and B2GP-PLYP-D3(BJ) less sure.", "In the reference determinant of CCSD(T), Mn(OH)2⁻ at the neutral's structure is a mixture of spins (⟨S²⟩ is 6.60, against 6.00 for a pure quintet), which makes CCSD(T) and B2GP-PLYP-D3(BJ) less sure."]}, "run_times": ["search over shapes, conformers and spins, with the learned potential OrbMol-v2, 2 runs (3 to 5 atoms): 13 to 24 s each on 4 vCPUs (AMD EPYC).", "ωB97X-D3(BJ) relaxations of a neutral species, with its vibrations, and its single points in four functionals and with spin–orbit coupling, and its ions at that structure, its Hartree–Fock orbitals and its dipole in small fields, in PySCF, 3 runs (2 to 5 atoms): 21 to 739 s each on 4 vCPUs (AMD EPYC, Intel Xeon).", "CCSD(T) in a quadruple-zeta basis, in PySCF, 9 runs (3 to 5 atoms): 46 to 511 s each on 8 vCPUs (AMD EPYC).", "search over the ions' shapes, conformers and spins, with the learned potential OrbMol-v2, 2 runs (3 to 5 atoms): 27 to 29 s each on 4 vCPUs (AMD EPYC).", "ωB97X-D3(BJ) relaxations of a cation, with its vibrations, and its single points in four functionals and with spin–orbit coupling, in PySCF, 3 runs (2 to 5 atoms): 16 to 426 s each on 4 vCPUs (AMD EPYC).", "ωB97X-D3(BJ) relaxations of an anion, with its vibrations, and its single points in four functionals and with spin–orbit coupling, in PySCF, 3 runs (2 to 5 atoms): 16 to 532 s each on 4 vCPUs (AMD EPYC).", "CCSD(T) in a quadruple-zeta basis, in PySCF, 3 runs (2 atoms): 8 s each on 4 vCPUs (AMD EPYC)."]}